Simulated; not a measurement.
{"formula": "BaMg6Tl2", "space_group": "P4/mmm", "property": "plasma frequency and Fermi velocity", "method": {"name": "r²SCAN", "program": "The DFT code and BoltzTraP2 26.3.1", "known_error": "In our tests on 28 metals, its plasma frequencies missed the measured ones by 13% in the median and were mostly too high, most of all in the magnets Fe and FeSn, at 1.7 and 2.6 times the measured."}, "notes": ["BoltzTraP2 interpolated the bands from 550 irreducible k-points. The sums over the Fermi surface are at 300 K, without spin–orbit coupling. The plasma frequency is Drude's, unscreened. All electrons are taken to have one mean free path λ, which isn't calculated. Correlations that make electrons heavier are left out."], "values": {"plasma_frequency_eV": 5.08, "rms_fermi_velocity_1e5_m_per_s": 8.05, "resistivity_times_mean_free_path_1e-16_ohm_m2": 16.3, "lowest_plasma_frequency_eV": 5.06, "highest_plasma_frequency_eV": 5.12, "resistivity_times_mean_free_path_along_best_axis_1e-16_ohm_m2": 15.8, "resistivity_times_mean_free_path_along_worst_axis_1e-16_ohm_m2": 17.4}, "structure": {"cell": {"a": 4.814, "c": 10.469}, "sites": [["Ba", "1a", 0, 0, 0], ["Mg", "1b", 0, 0, 0.5], ["Mg", "1d", 0.5, 0.5, 0.5], ["Mg", "4i", 0, 0.5, 0.3051], ["Tl", "2h", 0.5, 0.5, 0.1471]], "relaxed_in": "r²SCAN", "starting_structure": "a calculated one from the Alexandria database"}, "ground_state": {"method": "r²SCAN", "program": "dft", "energy_above_hull_meV_per_atom": 11, "magnetic_order": "none"}, "notes_on_the_results": {"notes": ["The plasma frequency is 5.06 eV in the ab plane and 5.12 along c, with a root mean square of 5.08. On their own k-mesh, these sums have 0.41 states per eV and atom at the Fermi level.", "The resistivity times λ is 15.8 × 10⁻¹⁶ Ω m² in the ab plane and 17.4 along c, with a harmonic mean of 16.3."]}, "run_times": {"this_property": ["r²SCAN single point with band energies (9 atoms, 192 k-points, bands at 40 k-points): 15 s on 4 vCPUs (Intel Xeon).", "r²SCAN single point with band energies, 6 runs (9 atoms, 192 k-points): from 11 s (bands at 105 k-points) to 20 s (bands at 320 k-points) on 16 vCPUs (Intel Xeon), summing to 83 s.", "BoltzTraP2, band interpolation and Boltzmann transport, 4 runs (9 atoms, 6 bands): from 6 s (40 irreducible k-points) to 14 s (228 irreducible k-points) on 4 vCPUs (AMD EPYC), summing to 40 s.", "Together these used 26 vCPU-minutes."]}}